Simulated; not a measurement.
{"formula": "NdS2", "space_group": "P2_1/c", "property": "lattice thermal conductivity", "of": {"temperature_K": 300}, "method": {"name": "the phonons' Boltzmann equation with three-phonon, four-phonon and isotope scattering, and wave-like tunnelling between branches, on forces from r²SCAN", "program": "Our DFT code, phono3py 4.13 and FourPhonon 1.3, with our own scripts for the force constants", "known_error": "In our test of r²SCAN near 300 K on 44 crystals that are bonded in three dimensions, it lay typically 13% above single crystals' measured values and 50% above polycrystals', and one in ten was off by a factor of 2."}, "notes": ["The conductivity is a mean over directions, for the perfect lattice as it is at 0 K, whether or not that survives to this temperature.", "The force constants were fitted to the forces in 118 randomly displaced supercells, with Born charges found by perturbation theory in our DFT code with r²SCAN.", "The strongest bonds set the cubic forces' share, which says little of a loosely held atom.", "The carriers' medians are weighted by the heat that each mode carries, and that of the free path needn't be the product of the other two. These medians follow whichever modes still carry the heat, so more scattering can raise them.", "Branches are counted from the lowest at each wavevector.", "The phonons' mesh has 735 wavevectors, and a listed mode's share of the heat is that of all its equivalent wavevectors together. The modes nearest Γ also stand for the longer waves that the mesh misses, so their shares, and those of the lowest frequencies, depend on the mesh.", "Tunnelling between branches is in the conductivity, and is left out of the shares of the heat and of the medians.", "The 4f levels of Nd, which scatter phonons and hold heat in a real crystal, are left out.", "An element's sites are numbered in the order in which the structure lists them.", "Wavevectors q are in the reciprocal axes of the conventional cell.", "Our tests of these vibrations against measurement had no crystal with a partly filled 4f shell in the core.", "The remaining notes are on the crystal's structure and ground state.", "Nd is calculated as trivalent, with its 4f electrons held in the core, so their moment and levels are left out. Its PAW file is pslibrary's, regenerated with an added f projector that was set by agreement with VASP."], "structure": {"cell": {"a": 8.13, "b": 4.052, "c": 8.074, "beta": 90.05}, "sites": [["Nd", "4e", 0.2244, 0.2099, 0.3704], ["S", "4e", 0.1328, 0.7383, 0.1255], ["S", "4e", 0.4973, 0.6545, 0.3928]], "relaxed_in": "r²SCAN", "starting_structure": "a calculated one from the Materials Project"}, "values": {"conductivity_W_per_m_K": 3.1, "conductivity_by_axis_W_per_m_K": {"a": 2.9, "b": 3.2, "c": 3.1}, "principal_conductivities_W_per_m_K": [2.8, 3.2, 3.2], "isotopically_pure_conductivity_W_per_m_K": 3.1, "conductivity_in_100_nm_grains_W_per_m_K": 2.2, "conductivity_by_axis_within_one_100_nm_grain_W_per_m_K": {"a": 2.0, "b": 2.5, "c": 2.2}, "frequency_below_which_heat_is_carried_in_100_nm_grains_cm-1": {"50%": 68, "90%": 148}, "percent_of_heat_by_the_lowest_three_branches_in_100_nm_grains": 54, "lattice_thermal_diffusivity_mm2_per_s": 1.8, "isochoric_heat_capacity_MJ_per_m3_K": 1.72, "heat_carriers": {"median_free_path_nm": 21, "median_speed_km_per_s": 2.5, "median_lifetime_ps": 8.2, "percent_of_heat_capacity_that_carries_half_the_heat": 1.2}, "frequency_below_which_heat_is_carried_cm-1": {"50%": 53, "90%": 134}, "percent_of_heat_by_frequency_cm-1": {"0 to 20": 6, "20 to 40": 29, "40 to 60": 21, "60 to 80": 13, "80 to 100": 10, "100 to 120": 8, "120 to 140": 5, "140 to 160": 2, "160 to 180": 1, "180 to 200": 1, "over 200": 5}, "percent_of_heat_by_branch": {"1": 21, "2": 21, "3": 23, "4": 3, "5": 2, "6": 1, "7 to 36": 28}, "modes_that_carry_the_most_heat": [{"branch": 3, "at": "q = (1/7, 0, 0)", "equivalent_wavevectors": 2, "frequency_cm-1": 32, "speed_km_per_s": 5.3, "lifetime_ps": 56, "percent_of_heat": 4.4}, {"branch": 3, "at": "q = (0, 1/15, 0)", "equivalent_wavevectors": 2, "frequency_cm-1": 27, "speed_km_per_s": 4.9, "lifetime_ps": 45, "percent_of_heat": 2.7}, {"branch": 3, "at": "q = (0, 0, 1/7)", "equivalent_wavevectors": 2, "frequency_cm-1": 30, "speed_km_per_s": 4.9, "lifetime_ps": 37, "percent_of_heat": 2.5}, {"branch": 2, "at": "q = (0, 1/15, 1/7)", "equivalent_wavevectors": 4, "frequency_cm-1": 23, "speed_km_per_s": 2.8, "lifetime_ps": 67, "percent_of_heat": 2.3}, {"branch": 3, "at": "q = (1/7, 1/15, 0)", "equivalent_wavevectors": 4, "frequency_cm-1": 41, "speed_km_per_s": 4.9, "lifetime_ps": 19, "percent_of_heat": 2.1}, {"branch": 3, "at": "q = (1/7, 0, 1/7)", "equivalent_wavevectors": 2, "frequency_cm-1": 43, "speed_km_per_s": 5.0, "lifetime_ps": 29, "percent_of_heat": 1.7}, {"branch": 1, "at": "q = (1/7, 1/15, 0)", "equivalent_wavevectors": 4, "frequency_cm-1": 22, "speed_km_per_s": 2.8, "lifetime_ps": 39, "percent_of_heat": 1.4}, {"branch": 1, "at": "q = (0, 0, 1/7)", "equivalent_wavevectors": 2, "frequency_cm-1": 15, "speed_km_per_s": 2.6, "lifetime_ps": 63, "percent_of_heat": 1.2}], "heat_capacity_weighted_anharmonic_linewidth_percent_of_frequency": 1.7, "cubic_forces_at_classical_thermal_displacements_percent_of_harmonic": 16, "four_phonon_percent_of_heat_carrying_phonons_scattering": 5, "tunnelling_percent_of_conductivity": 5}, "ground_state": {"method": "r²SCAN", "program": "our DFT code", "energy_above_hull_meV_per_atom": 0, "magnetic_order_without_4f_moments": "none"}, "notes_on_the_results": {"notes": ["The direction of the lowest principal value lies 34° from a.", "The conductivity would be 5% higher without four-phonon scattering, and unchanged in the relaxation-time approximation.", "Our own correction for the longest sound waves, which phono3py's mesh samples poorly, gives 12% of the conductivity.", "The grains' walls are taken to scatter every phonon. The conductivity in grains includes 0.16 W/(m K) of tunnelling, which was calculated again with the walls' scattering added to the modes' widths. The values by axis within one grain include tunnelling.", "Tunnelling isn't calculated again for the mean values without four-phonon scattering and with one isotope of each element, but is held at 0.16 W/(m K).", "By the fitted force constants, the lowest optical mode at Γ is 69 cm⁻¹, moving the atoms mostly along b, with 95% of its kinetic energy on Nd; and the lowest mode of the waves that double the cell, at q = (1/2, 0, 0), is 48 cm⁻¹, moving the atoms mostly along c, with 83% of its kinetic energy on Nd and 17% on S (17% on S1). A mode can be low because its atoms are heavy, so these shares needn't show which atom is held most loosely.", "A separate calculation of its harmonic spectrum, by frozen waves, found no imaginary mode at its own wavevectors.", "The remaining notes are on the crystal's structure and ground state.", "At its size, the gap in r²SCAN is typically 20 to 40% too narrow, by our tests, and can be under half the real one."]}, "run_times": {"this_property": ["Drawing of randomly displaced supercells: 2 s on 4 vCPUs (AMD EPYC).", "Our DFT code, r²SCAN single point, 32 runs: from 19 s (48 atoms, 4 k-points) to 26 s (36 atoms, 2×2×2 k-mesh) on 4 vCPUs (AMD EPYC), summing to 12 min.", "Our DFT code, r²SCAN single point, 90 runs: from 7 s (60 atoms, 4 k-points) to 23 s (60 atoms, 12 k-points) on 16 vCPUs (AMD EPYC), summing to 20 min.", "Our DFT code, r²SCAN DFPT permittivity and Born charges with their ground state (12 atoms, 80 k-points, 160-point k-mesh for the field's response in a reduced basis, 896-point k-mesh for the sum of the electric susceptibility): 2.2 min on 16 vCPUs (AMD EPYC).", "phono3py and FourPhonon, phonon Boltzmann transport with three-phonon scattering and randomly sampled four-phonon processes, after a fit of force constants to given forces (12 atoms, 735 three-phonon q-points): 5.5 min on 16 vCPUs (AMD EPYC).", "Together these used 8.1 vCPU-hours."]}}